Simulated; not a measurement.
{"formula": "MoMnSb", "space_group": "F-43m", "property": "magnetic moments under pressure", "method": {"name": "r²SCAN, from cells of slightly less and more volume with the shape and atoms relaxed, at 0 K", "program": "dft", "known_error": "In our tests of r²SCAN on three strongly magnetic metals, the net moment's fall with pressure was within 12% of the measured one in two of them, but three times too small in YFe₂, and in 29 crystals whose d ln m/d ln V was 1 or more, another meta-GGA found no magnetic order in half, and typically differed by a factor of two in the rest."}, "notes": ["The values leave out spin–orbit coupling.", "The remaining notes are on the crystal's structure and ground state.", "r²SCAN can give a metal moments that are too large, or that the real one lacks, and can choose the wrong order."], "caution": "The crystal's structure or ground state is in some doubt; see the notes after the results.", "structure": {"cell": {"a": 5.877}, "sites": [["Mo", "4a", 0, 0, 0], ["Mn", "4c", 0.25, 0.25, 0.25], ["Sb", "4b", 0.5, 0.5, 0.5]], "relaxed_in": "r²SCAN", "starting_structure": "a calculated one from the Open Quantum Materials Database"}, "values": {"log_moment_slope_with_log_volume": 28.3, "hydrostatic_bulk_modulus_GPa": 153}, "ground_state": {"method": "r²SCAN", "program": "dft", "energy_above_hull_meV_per_atom": 286, "magnetic_order": "antiferromagnetic", "kind_of_order_is_decided_in_this_method": false}, "notes_on_the_results": {"notes": ["With 2% less and more volume (steps of 0.02 in ln V), and the shape and atoms relaxed, in the same magnetic order, the pressure changes by +3.50 and −2.62 GPa, which is a bulk modulus of 153 GPa.", "The integral of the spin density's size, which is 0.26 μB per atom, changes by −50.41% when squeezed and by +62.67% when stretched, so d ln m/d ln V is 28.27.", "The remaining notes are on the crystal's structure and ground state.", "The magnetic order is undecided, since the lowest states are too close to rank with confidence."]}, "run_times": {"this_property": ["r²SCAN relaxation in a fixed cell, 6 runs (6 atoms, 864 k-points, spin-polarised, 1 step): 9 to 32 s each on 16 vCPUs, summing to 1.9 min."]}}